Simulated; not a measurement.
{"formula": "Sr2GaSbO6", "space_group": "I4/m", "property": "point defect", "of": {"defect": "Ho on Sr's site"}, "method": {"name": "r²SCAN supercell at one k-point, searched from several starting structures in PBEsol, corrected for its size, and set against HSE06's band edges, with the 4f electrons of Ho held in the core, as many as Ho³⁺ has", "program": "VASP 6.6.1, with our DFT code for the band edges and the permittivity, and pydefect 0.10.1 for the correction", "known_error": "This sort of defect wasn't checked systematically, but donors' levels deeper than 0.1 eV were 0.4 eV from measured ones on average, and anion vacancies' 0.6 eV; any level at which the 4f shell of Ho gains or loses an electron is missing, and so is any charge that needs one; formation energies were 0.5 eV off for Schottky and Frenkel pairs, nearly all in halides, and a like calculation of neutral oxygen vacancies was 0.8 eV off."}, "notes": ["Charges from +1 to −1 were calculated, in a supercell of 60 atoms whose images lie 9.6 Å apart. There, at one mean-value k-point, away from Γ, VASP relaxed ten defect structures with PBEsol, and then, with r²SCAN, the best at each charge that the defect held. A relaxation stops, often at its first step in the second functional, once it is predicted to gain under 4 meV more in the first or 8 meV in the second, and that gain is counted. One that runs out of steps may have up to 50 meV left. The size correction (after Kumagai and Oba) uses a static permittivity of 17.3 to 17.6 by axis.", "The remaining notes are on the crystal's structure and ground state.", "The gap in r²SCAN is typically 20 to 30% too narrow, by our tests."], "caution": "Some of these results are doubtful; see the notes after them.", "values": {"host_band_gap_eV": 3.23, "stable_charges": [1, 0], "transition_levels": [{"charges": "+1/0", "above_valence_band_eV": 3.22, "below_conduction_band_eV": 0.01, "kind": "shallow donor"}], "formation_energy_with_fermi_level_at_valence_band_top_eV": {"+1": -1.41, "0": 1.81}, "formation_energy_with_fermi_level_in_mid_gap_eV": 0.2, "growth_for_these_energies": {"favours_the_defect": "most", "chemical_potentials_from_elements_at_0_K_eV": {"Ho": -6.65, "Sr": -4.07}, "in_equilibrium_with": ["solid Sr₂Sb₂O₇ from the Materials Project", "solid SrGa₂O₄ from the Materials Project", "solid Sr₂Sb₂O₅ (structure by analogy)", "solid Sr₂HoSbO₆ from the Materials Project"]}}, "structure": {"cell": {"a": 5.535, "c": 7.961}, "sites": [["Sr", "4d", 0, 0.5, 0.25], ["Ga", "2a", 0, 0, 0], ["Sb", "2b", 0, 0, 0.5], ["O", "4e", 0, 0, 0.2513], ["O", "8h", 0.2151, 0.2847, 0]], "relaxed_in": "r²SCAN", "starting_structure": "a calculated one from the Materials Project"}, "ground_state": {"method": "r²SCAN", "program": "our DFT code", "energy_above_hull_meV_per_atom": 0, "magnetic_order": "none"}, "notes_on_the_results": {"notes": ["Aligned by the mean electrostatic potential, HSE06's valence-band top lies 0.84 eV below r²SCAN's, and its conduction-band bottom 0.22 eV above r²SCAN's, whose gap is 2.18 eV with the supercell's settings. These values leave out spin–orbit coupling, which hardly changes the ground state's gap. Unless it is said below, a deep level stays put while those edges move, so its depth changes by that edge's shift.", "The level (+1/0) is shallow: no deeper state of its electron was found by a search that began in PBEsol, and a hydrogen-like model with a calculated band mass of 0.3 free-electron masses binds it by roughly 0.013 eV.", "At a charge of +1, it has 12 O at 2.41 to 3.06 Å, where Sr had 12 O at 2.61 to 2.99 Å.", "The 4f electrons of Ho are held in the core, so any band edge, level or trapping that they would bring is left out. At a charge of −1 the extra electrons spread widely from each of the search's usual starting structures that settled in PBEsol, whose conduction band lies too low. So four distorted starting structures were relaxed again at a k-point where that band lies 0.89 eV higher. None gave a settled structure with those electrons localised in the gap. A DX centre isn't ruled out.", "O₂ is taken as no richer than at 1000 K and 1 bar, and all else is at 0 K. With the Fermi level less than 1.41 eV above the valence-band top its energy is below zero, so it would form until it had pushed the Fermi level back.", "Only the nearest neighbours are listed, so longer bonds may be left out. HSE06 often makes so wide a gap too narrow, by a few tenths of an eV or, in the widest, by over 2 eV, so levels may lie further from one edge or both than is given, and one just inside the true gap may be missed. The edges' error also passes into the formation energies of charged states, and of those with a shallow or localised carrier."]}, "run_times": {"this_property": ["Our DFT code, HSE06 single point with band energies (10 atoms, 4×4×4 k-mesh, bands at 2 k-points): 12 s on 16 vCPUs (AMD EPYC).", "Our DFT code, r²SCAN single point with band energies (10 atoms, 6×6×6 k-mesh, bands at 4 k-points): 12 s on 4 vCPUs (Intel Xeon Platinum 8259CL).", "Our DFT code, r²SCAN DFPT Γ-point phonons, permittivity and Born charges with their ground state (10 atoms, 5×5×5 k-mesh, further k-points of its own for the field's response): 45 s on 4 vCPUs (AMD EPYC 9R45).", "pydefect, finite-size charge corrections, 9 runs: 2 to 4 s each on 4 vCPUs, summing to 29 s.", "Its runs, timed or not, include those on the perfect crystal, and any on an element, but not those behind its hull of competing phases."]}}